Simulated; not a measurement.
{"formula": "CoSiO3", "space_group": "Pbca", "property": "infrared spectrum", "method": {"name": "r²SCAN+U (U = 2.3 eV on Co), from the harmonic vibrations at Γ and the Born charges, with those charges from Berry phases, and with the electronic permittivity in HSE06", "program": "dft", "known_error": "In our tests of r²SCAN on 200 measured infrared and Raman lines of 41 crystals, half of the frequencies were within 1.6% and nine in ten within 7%, soft ones worst, but no intensity was compared with a measurement; none of those tests was on a magnet."}, "notes": ["In our tests HSE06's electronic permittivity was 5% below the measured one in MnO, and 7 to 25% below PBEsol+U's in four oxides.", "By symmetry, the optical modes are 30Ag + 30B1g + 30B2g + 30B3g, seen in Raman spectra alone; 29B1u + 29B2u + 29B3u, seen in infrared spectra alone; and 30Au, seen in neither.", "Only a few kinds of bond are examined in naming a mode's motion, so it may also stretch others.", "The lines are at their harmonic, transverse frequencies. Stability away from Γ wasn't calculated. Intensities are areas, averaged over directions and for a mole of the formula as it's written. A relative one has the largest as 100, and is null where symmetry forbids the line. Brackets give the direction of the field that is absorbed. Only the main shares of the kinetic energy are given.", "The remaining notes are on the crystal's structure and ground state.", "The measured crystal that matches it was made under high pressure, and may be only metastable at normal pressure.", "In our tests on oxides, the gap in r²SCAN with a U missed measured ones by 0.5 eV on average, and was about as often too wide as too narrow.", "r²SCAN+U can choose the wrong magnetic order, or give one to a crystal that really has none."], "structure": {"cell": {"a": 5.207, "b": 18.344, "c": 8.915}, "sites": [["Co", "8c", 0.13, 0.1238, 0.1546], ["Co", "8c", 0.1393, 0.1233, 0.5122], ["Si", "8c", 0.0513, 0.728, 0.6596], ["Si", "8c", 0.2063, 0.0273, 0.8357], ["O", "8c", 0.0368, 0.684, 0.1619], ["O", "8c", 0.0555, 0.6909, 0.4971], ["O", "8c", 0.0955, 0.5525, 0.6981], ["O", "8c", 0.1758, 0.1965, 0.7304], ["O", "8c", 0.1902, 0.5679, 0.9827], ["O", "8c", 0.2071, 0.5613, 0.3401]], "relaxed_in": "r²SCAN+U (U = 2.3 eV on Co)", "starting_structure": "a measured one from the Crystallography Open Database"}, "values": {"infrared_active_lines": 87, "strongest_line_cm-1": 912, "its_intensity_km_per_mol": 616, "total_intensity_km_per_mol": 3545, "highest_polar_longitudinal_frequency_cm-1": 1113, "lines": [{"frequency_cm-1": 61, "symmetry": "B2g", "relative_intensity": null, "raman_active": true, "kinetic_energy": "Co 41%, O 37%, Si 22%"}, {"frequency_cm-1": 63, "symmetry": "Ag", "relative_intensity": null, "raman_active": true, "kinetic_energy": "Co 54%, O 31%, Si 15%"}, {"frequency_cm-1": 66, "symmetry": "Au", "relative_intensity": null, "raman_active": false, "kinetic_energy": "Co 45%, O 35%, Si 20%"}, {"frequency_cm-1": 71, "symmetry": "B2u (∥ b)", "relative_intensity": 0, "raman_active": false, "kinetic_energy": "Co 45%, O 36%, Si 19%"}, {"frequency_cm-1": 86, "symmetry": "B1u (∥ c)", "relative_intensity": 0, "raman_active": false, "kinetic_energy": "Co 47%, O 37%, Si 16%"}, {"frequency_cm-1": 86, "symmetry": "B1g", "relative_intensity": null, "raman_active": true, "kinetic_energy": "Co 58%, O 29%"}, {"frequency_cm-1": 111, "symmetry": "B2g", "relative_intensity": null, "raman_active": true, "kinetic_energy": "Co 77%, O 19%"}, {"frequency_cm-1": 111, "symmetry": "B3g", "relative_intensity": null, "raman_active": true, "kinetic_energy": "Co 82%"}, {"frequency_cm-1": 111, "symmetry": "Ag", "relative_intensity": null, "raman_active": true, "kinetic_energy": "O 38%, Co 34%, Si 28%"}, {"frequency_cm-1": 113, "symmetry": "Au", "relative_intensity": null, "raman_active": false, "kinetic_energy": "Co 86%"}, {"frequency_cm-1": 117, "symmetry": "B3u (∥ a)", "relative_intensity": 0, "raman_active": false, "kinetic_energy": "Co 59%, O 29%"}, {"frequency_cm-1": 121, "symmetry": "B3u (∥ a)", "relative_intensity": 0, "raman_active": false, "kinetic_energy": "O 54%, Si 29%, Co 17%"}, {"frequency_cm-1": 122, "symmetry": "B1g", "relative_intensity": null, "raman_active": true, "kinetic_energy": "Co 41%, O 34%, Si 25%"}, {"frequency_cm-1": 123, "symmetry": "B2u (∥ b)", "relative_intensity": 0, "raman_active": false, "kinetic_energy": "Co 44%, O 34%, Si 21%"}, {"frequency_cm-1": 125, "symmetry": "B3g", "relative_intensity": null, "raman_active": true, "kinetic_energy": "Co 72%, O 18%"}, {"frequency_cm-1": 126, "symmetry": "B1g", "relative_intensity": null, "raman_active": true, "kinetic_energy": "O 47%, Co 44%"}, {"frequency_cm-1": 134, "symmetry": "B2u (∥ b)", "relative_intensity": 2, "raman_active": false, "kinetic_energy": "O 56%, Co 35%"}, {"frequency_cm-1": 135, "symmetry": "Ag", "relative_intensity": null, "raman_active": true, "kinetic_energy": "O 73%, Co 16%"}, {"frequency_cm-1": 138, "symmetry": "B3u (∥ a)", "relative_intensity": 0, "raman_active": false, "kinetic_energy": "Co 52%, O 42%"}, {"frequency_cm-1": 138, "symmetry": "B1g", "relative_intensity": null, "raman_active": true, "kinetic_energy": "O 51%, Co 32%, Si 18%"}, {"frequency_cm-1": 141, "symmetry": "B2g", "relative_intensity": null, "raman_active": true, "kinetic_energy": "Co 69%, O 24%"}, {"frequency_cm-1": 143, "symmetry": "B3g", "relative_intensity": null, "raman_active": true, "kinetic_energy": "Co 40%, O 36%, Si 24%"}, {"frequency_cm-1": 145, "symmetry": "Au", "relative_intensity": null, "raman_active": false, "kinetic_energy": "O 46%, Si 32%, Co 23%"}, {"frequency_cm-1": 145, "symmetry": "B1u (∥ c)", "relative_intensity": 0, "raman_active": false, "kinetic_energy": "Co 71%, O 24%"}, {"frequency_cm-1": 148, "symmetry": "B2u (∥ b)", "relative_intensity": 0, "raman_active": false, "kinetic_energy": "Co 59%, O 28%"}, {"frequency_cm-1": 148, "symmetry": "Ag", "relative_intensity": null, "raman_active": true, "kinetic_energy": "Co 63%, O 26%"}, {"frequency_cm-1": 151, "symmetry": "Ag", "relative_intensity": null, "raman_active": true, "kinetic_energy": "Co 53%, O 32%"}, {"frequency_cm-1": 151, "symmetry": "B3u (∥ a)", "relative_intensity": 0, "raman_active": false, "kinetic_energy": "Co 51%, O 37%"}, {"frequency_cm-1": 151, "symmetry": "B2g", "relative_intensity": null, "raman_active": true, "kinetic_energy": "O 47%, Si 28%, Co 25%"}, {"frequency_cm-1": 152, "symmetry": "Au", "relative_intensity": null, "raman_active": false, "kinetic_energy": "Co 52%, O 41%"}, {"frequency_cm-1": 154, "symmetry": "B1g", "relative_intensity": null, "raman_active": true, "kinetic_energy": "Co 66%, O 24%"}, {"frequency_cm-1": 155, "symmetry": "B1u (∥ c)", "relative_intensity": 0, "raman_active": false, "kinetic_energy": "Co 46%, O 31%, Si 23%"}, {"frequency_cm-1": 158, "symmetry": "B3g", "relative_intensity": null, "raman_active": true, "kinetic_energy": "O 54%, Co 32%"}, {"frequency_cm-1": 158, "symmetry": "B1g", "relative_intensity": null, "raman_active": true, "kinetic_energy": "Co 40%, O 38%, Si 22%"}, {"frequency_cm-1": 161, "symmetry": "Ag", "relative_intensity": null, "raman_active": true, "kinetic_energy": "Co 52%, O 35%"}, {"frequency_cm-1": 167, "symmetry": "B3u (∥ a)", "relative_intensity": 0, "raman_active": false, "kinetic_energy": "Co 59%, O 27%"}, {"frequency_cm-1": 172, "symmetry": "Ag", "relative_intensity": null, "raman_active": true, "kinetic_energy": "Co 65%, O 18%, Si 17%"}, {"frequency_cm-1": 172, "symmetry": "B1u (∥ c)", "relative_intensity": 0, "raman_active": false, "kinetic_energy": "Co 85%"}, {"frequency_cm-1": 173, "symmetry": "Au", "relative_intensity": null, "raman_active": false, "kinetic_energy": "Co 76%, O 20%"}, {"frequency_cm-1": 174, "symmetry": "B2g", "relative_intensity": null, "raman_active": true, "kinetic_energy": "Co 74%, O 20%"}, {"frequency_cm-1": 175, "symmetry": "B3g", "relative_intensity": null, "raman_active": true, "kinetic_energy": "Co 72%, O 21%"}, {"frequency_cm-1": 175, "symmetry": "B3u (∥ a)", "relative_intensity": 0, "raman_active": false, "kinetic_energy": "Co 45%, O 35%, Si 19%"}, {"frequency_cm-1": 176, "symmetry": "B2u (∥ b)", "relative_intensity": 0, "raman_active": false, "kinetic_energy": "Co 63%, O 26%"}, {"frequency_cm-1": 179, "symmetry": "B1g", "relative_intensity": null, "raman_active": true, "kinetic_energy": "Co 69%, O 20%"}, {"frequency_cm-1": 181, "symmetry": "B1u (∥ c)", "relative_intensity": 5, "raman_active": false, "kinetic_energy": "O 50%, Co 37%"}, {"frequency_cm-1": 183, "symmetry": "B3g", "relative_intensity": null, "raman_active": true, "kinetic_energy": "O 43%, Co 41%, Si 16%"}, {"frequency_cm-1": 190, "symmetry": "Au", "relative_intensity": null, "raman_active": false, "kinetic_energy": "Co 57%, O 29%"}, {"frequency_cm-1": 195, "symmetry": "B2g", "relative_intensity": null, "raman_active": true, "kinetic_energy": "Co 62%, O 25%"}, {"frequency_cm-1": 198, "symmetry": "Ag", "relative_intensity": null, "raman_active": true, "kinetic_energy": "Co 59%, O 35%"}, {"frequency_cm-1": 201, "symmetry": "B1u (∥ c)", "relative_intensity": 4, "raman_active": false, "kinetic_energy": "Co 82%"}, {"frequency_cm-1": 205, "symmetry": "Au", "relative_intensity": null, "raman_active": false, "kinetic_energy": "Co 81%, O 16%"}, {"frequency_cm-1": 208, "symmetry": "B1g", "relative_intensity": null, "raman_active": true, "kinetic_energy": "Co 58%, O 37%"}, {"frequency_cm-1": 208, "symmetry": "B2u (∥ b)", "relative_intensity": 0, "raman_active": false, "kinetic_energy": "Co 76%, O 19%"}, {"frequency_cm-1": 211, "symmetry": "B2g", "relative_intensity": null, "raman_active": true, "kinetic_energy": "Co 75%, O 22%"}, {"frequency_cm-1": 213, "symmetry": "B3g", "relative_intensity": null, "raman_active": true, "kinetic_energy": "Co 85%"}, {"frequency_cm-1": 218, "symmetry": "B2u (∥ b)", "relative_intensity": 0, "raman_active": false, "kinetic_energy": "Co 63%, O 31%"}, {"frequency_cm-1": 220, "symmetry": "B3u (∥ a)", "relative_intensity": 0, "raman_active": false, "kinetic_energy": "Co 80%, O 18%"}, {"frequency_cm-1": 227, "symmetry": "Au", "relative_intensity": null, "raman_active": false, "kinetic_energy": "Co 51%, O 39%"}, {"frequency_cm-1": 231, "symmetry": "B1u (∥ c)", "relative_intensity": 1, "raman_active": false, "kinetic_energy": "O 59%, Co 37%"}, {"frequency_cm-1": 233, "symmetry": "B3g", "relative_intensity": null, "raman_active": true, "kinetic_energy": "Co 63%, O 26%"}, {"frequency_cm-1": 237, "symmetry": "Ag", "relative_intensity": null, "raman_active": true, "kinetic_energy": "O 63%, Co 26%"}, {"frequency_cm-1": 237, "symmetry": "B1g", "relative_intensity": null, "raman_active": true, "kinetic_energy": "O 47%, Co 34%, Si 18%"}, {"frequency_cm-1": 239, "symmetry": "B2g", "relative_intensity": null, "raman_active": true, "kinetic_energy": "Co 57%, O 34%"}, {"frequency_cm-1": 241, "symmetry": "B3u (∥ a)", "relative_intensity": 1, "raman_active": false, "kinetic_energy": "O 62%, Co 24%"}, {"frequency_cm-1": 246, "symmetry": "Ag", "relative_intensity": null, "raman_active": true, "kinetic_energy": "O 51%, Co 32%, Si 17%"}, {"frequency_cm-1": 247, "symmetry": "B3u (∥ a)", "relative_intensity": 0, "raman_active": false, "kinetic_energy": "Co 47%, O 37%, Si 16%"}, {"frequency_cm-1": 247, "symmetry": "B2u (∥ b)", "relative_intensity": 4, "raman_active": false, "kinetic_energy": "O 61%, Co 24%, Si 16%"}, {"frequency_cm-1": 252, "symmetry": "B2u (∥ b)", "relative_intensity": 14, "raman_active": false, "kinetic_energy": "O 57%, Co 33%"}, {"frequency_cm-1": 256, "symmetry": "B1g", "relative_intensity": null, "raman_active": true, "kinetic_energy": "O 59%, Co 24%, Si 17%"}, {"frequency_cm-1": 258, "symmetry": "Au", "relative_intensity": null, "raman_active": false, "kinetic_energy": "O 64%, Co 22%"}, {"frequency_cm-1": 260, "symmetry": "Ag", "relative_intensity": null, "raman_active": true, "kinetic_energy": "O 51%, Co 31%, Si 19%"}, {"frequency_cm-1": 260, "symmetry": "B2u (∥ b)", "relative_intensity": 0, "raman_active": false, "kinetic_energy": "O 56%, Si 31%"}, {"frequency_cm-1": 267, "symmetry": "B1g", "relative_intensity": null, "raman_active": true, "kinetic_energy": "O 82%"}, {"frequency_cm-1": 271, "symmetry": "B3g", "relative_intensity": null, "raman_active": true, "kinetic_energy": "O 74%, Si 19%"}, {"frequency_cm-1": 272, "symmetry": "B1u (∥ c)", "relative_intensity": 8, "raman_active": false, "kinetic_energy": "Co 49%, O 43%"}, {"frequency_cm-1": 273, "symmetry": "B2g", "relative_intensity": null, "raman_active": true, "kinetic_energy": "O 73%"}, {"frequency_cm-1": 274, "symmetry": "B3u (∥ a)", "relative_intensity": 0, "raman_active": false, "kinetic_energy": "O 67%, Co 20%"}, {"frequency_cm-1": 278, "symmetry": "B1g", "relative_intensity": null, "raman_active": true, "kinetic_energy": "O 77%"}, {"frequency_cm-1": 280, "symmetry": "Ag", "relative_intensity": null, "raman_active": true, "kinetic_energy": "O 58%, Co 24%, Si 18%"}, {"frequency_cm-1": 285, "symmetry": "B2u (∥ b)", "relative_intensity": 0, "raman_active": false, "kinetic_energy": "O 82%"}, {"frequency_cm-1": 287, "symmetry": "B3g", "relative_intensity": null, "raman_active": true, "kinetic_energy": "O 71%, Co 24%"}, {"frequency_cm-1": 291, "symmetry": "B2g", "relative_intensity": null, "raman_active": true, "kinetic_energy": "O 86%"}, {"frequency_cm-1": 294, "symmetry": "B3u (∥ a)", "relative_intensity": 0, "raman_active": false, "kinetic_energy": "O 81%"}, {"frequency_cm-1": 296, "symmetry": "Au", "relative_intensity": null, "raman_active": false, "kinetic_energy": "O 61%, Co 35%"}, {"frequency_cm-1": 297, "symmetry": "B1g", "relative_intensity": null, "raman_active": true, "kinetic_energy": "O 44%, Co 37%, Si 19%"}, {"frequency_cm-1": 300, "symmetry": "B2u (∥ b)", "relative_intensity": 0, "raman_active": false, "kinetic_energy": "O 66%, Si 18%, Co 16%"}, {"frequency_cm-1": 302, "symmetry": "B1u (∥ c)", "relative_intensity": 4, "raman_active": false, "kinetic_energy": "O 50%, Co 41%"}, {"frequency_cm-1": 303, "symmetry": "B3g", "relative_intensity": null, "raman_active": true, "kinetic_energy": "O 68%, Co 29%"}, {"frequency_cm-1": 304, "symmetry": "B3u (∥ a)", "relative_intensity": 2, "raman_active": false, "kinetic_energy": "O 73%, Si 16%"}, {"frequency_cm-1": 304, "symmetry": "Ag", "relative_intensity": null, "raman_active": true, "kinetic_energy": "O 69%, Co 25%"}, {"frequency_cm-1": 308, "symmetry": "B2g", "relative_intensity": null, "raman_active": true, "kinetic_energy": "O 55%, Co 37%"}, {"frequency_cm-1": 310, "symmetry": "B1u (∥ c)", "relative_intensity": 0, "raman_active": false, "kinetic_energy": "O 86%"}, {"frequency_cm-1": 314, "symmetry": "Au", "relative_intensity": null, "raman_active": false, "kinetic_energy": "O 79%"}, {"frequency_cm-1": 317, "symmetry": "B2u (∥ b)", "relative_intensity": 9, "raman_active": false, "kinetic_energy": "O 72%, Co 17%"}, {"frequency_cm-1": 325, "symmetry": "B1u (∥ c)", "relative_intensity": 0, "raman_active": false, "kinetic_energy": "O 88%"}, {"frequency_cm-1": 327, "symmetry": "B3u (∥ a)", "relative_intensity": 0, "raman_active": false, "kinetic_energy": "O 59%, Co 26%"}, {"frequency_cm-1": 329, "symmetry": "B2g", "relative_intensity": null, "raman_active": true, "kinetic_energy": "O 79%"}, {"frequency_cm-1": 331, "symmetry": "Au", "relative_intensity": null, "raman_active": false, "kinetic_energy": "O 84%"}, {"frequency_cm-1": 332, "symmetry": "B3g", "relative_intensity": null, "raman_active": true, "kinetic_energy": "O 79%, Si 15%"}, {"frequency_cm-1": 336, "symmetry": "Ag", "relative_intensity": null, "raman_active": true, "kinetic_energy": "O 78%"}, {"frequency_cm-1": 343, "symmetry": "B1g", "relative_intensity": null, "raman_active": true, "kinetic_energy": "O 65%, Co 21%"}, {"frequency_cm-1": 355, "symmetry": "Ag", "relative_intensity": null, "raman_active": true, "kinetic_energy": "O 77%"}, {"frequency_cm-1": 356, "symmetry": "B1g", "relative_intensity": null, "raman_active": true, "kinetic_energy": "O 86%"}, {"frequency_cm-1": 356, "symmetry": "B1u (∥ c)", "relative_intensity": 1, "raman_active": false, "kinetic_energy": "O 87%"}, {"frequency_cm-1": 356, "symmetry": "B2u (∥ b)", "relative_intensity": 1, "raman_active": false, "kinetic_energy": "O 73%, Co 16%"}, {"frequency_cm-1": 357, "symmetry": "Au", "relative_intensity": null, "raman_active": false, "kinetic_energy": "O 89%"}, {"frequency_cm-1": 358, "symmetry": "B3u (∥ a)", "relative_intensity": 4, "raman_active": false, "kinetic_energy": "O 72%, Si 20%"}, {"frequency_cm-1": 359, "symmetry": "B2g", "relative_intensity": null, "raman_active": true, "kinetic_energy": "O 90%"}, {"frequency_cm-1": 363, "symmetry": "B3g", "relative_intensity": null, "raman_active": true, "kinetic_energy": "O 89%"}, {"frequency_cm-1": 369, "symmetry": "B1u (∥ c)", "relative_intensity": 0, "raman_active": false, "kinetic_energy": "O 93%"}, {"frequency_cm-1": 369, "symmetry": "B2g", "relative_intensity": null, "raman_active": true, "kinetic_energy": "O 82%"}, {"frequency_cm-1": 372, "symmetry": "B3g", "relative_intensity": null, "raman_active": true, "kinetic_energy": "O 81%"}, {"frequency_cm-1": 373, "symmetry": "Au", "relative_intensity": null, "raman_active": false, "kinetic_energy": "O 87%"}, {"frequency_cm-1": 375, "symmetry": "Ag", "relative_intensity": null, "raman_active": true, "kinetic_energy": "O 71%, Si 16%"}, {"frequency_cm-1": 380, "symmetry": "B1g", "relative_intensity": null, "raman_active": true, "kinetic_energy": "O 69%, Si 21%"}, {"frequency_cm-1": 382, "symmetry": "B2u (∥ b)", "relative_intensity": 1, "raman_active": false, "kinetic_energy": "O 76%"}, {"frequency_cm-1": 384, "symmetry": "B3u (∥ a)", "relative_intensity": 0, "raman_active": false, "kinetic_energy": "O 76%"}, {"frequency_cm-1": 394, "symmetry": "B2u (∥ b)", "relative_intensity": 1, "raman_active": false, "kinetic_energy": "O 83%"}, {"frequency_cm-1": 395, "symmetry": "B3g", "relative_intensity": null, "raman_active": true, "kinetic_energy": "O 79%, Si 16%"}, {"frequency_cm-1": 396, "symmetry": "Au", "relative_intensity": null, "raman_active": false, "kinetic_energy": "O 60%, Si 29%"}, {"frequency_cm-1": 400, "symmetry": "B3u (∥ a)", "relative_intensity": 7, "raman_active": false, "kinetic_energy": "O 80%"}, {"frequency_cm-1": 401, "symmetry": "B1g", "relative_intensity": null, "raman_active": true, "kinetic_energy": "O 81%"}, {"frequency_cm-1": 405, "symmetry": "B2g", "relative_intensity": null, "raman_active": true, "kinetic_energy": "O 50%, Si 44%"}, {"frequency_cm-1": 406, "symmetry": "Ag", "relative_intensity": null, "raman_active": true, "kinetic_energy": "O 84%"}, {"frequency_cm-1": 409, "symmetry": "B2u (∥ b)", "relative_intensity": 1, "raman_active": false, "kinetic_energy": "O 73%, Si 16%"}, {"frequency_cm-1": 409, "symmetry": "B1u (∥ c)", "relative_intensity": 0, "raman_active": false, "kinetic_energy": "O 51%, Si 38%"}, {"frequency_cm-1": 416, "symmetry": "B1g", "relative_intensity": null, "raman_active": true, "kinetic_energy": "O 78%"}, {"frequency_cm-1": 417, "symmetry": "Au", "relative_intensity": null, "raman_active": false, "kinetic_energy": "O 57%, Si 38%"}, {"frequency_cm-1": 418, "symmetry": "B2g", "relative_intensity": null, "raman_active": true, "kinetic_energy": "O 62%, Si 33%"}, {"frequency_cm-1": 419, "symmetry": "B1u (∥ c)", "relative_intensity": 3, "raman_active": false, "kinetic_energy": "O 48%, Si 46%"}, {"frequency_cm-1": 422, "symmetry": "B3g", "relative_intensity": null, "raman_active": true, "kinetic_energy": "O 55%, Si 38%"}, {"frequency_cm-1": 432, "symmetry": "Ag", "relative_intensity": null, "raman_active": true, "kinetic_energy": "O 86%"}, {"frequency_cm-1": 433, "symmetry": "B3u (∥ a)", "relative_intensity": 10, "raman_active": false, "kinetic_energy": "O 82%"}, {"frequency_cm-1": 443, "symmetry": "B3g", "relative_intensity": null, "raman_active": true, "kinetic_energy": "O 89%"}, {"frequency_cm-1": 446, "symmetry": "B2g", "relative_intensity": null, "raman_active": true, "kinetic_energy": "O 91%"}, {"frequency_cm-1": 447, "symmetry": "Au", "relative_intensity": null, "raman_active": false, "kinetic_energy": "O 69%, Si 20%"}, {"frequency_cm-1": 450, "symmetry": "B1u (∥ c)", "relative_intensity": 3, "raman_active": false, "kinetic_energy": "O 76%"}, {"frequency_cm-1": 452, "symmetry": "B3g", "relative_intensity": null, "raman_active": true, "kinetic_energy": "O 68%, Si 27%"}, {"frequency_cm-1": 461, "symmetry": "B1u (∥ c)", "relative_intensity": 0, "raman_active": false, "kinetic_energy": "O 77%, Si 21%"}, {"frequency_cm-1": 462, "symmetry": "B2g", "relative_intensity": null, "raman_active": true, "kinetic_energy": "O 78%, Si 20%"}, {"frequency_cm-1": 462, "symmetry": "Au", "relative_intensity": null, "raman_active": false, "kinetic_energy": "O 79%, Si 19%"}, {"frequency_cm-1": 462, "symmetry": "Ag", "relative_intensity": null, "raman_active": true, "kinetic_energy": "O 80%, Si 16%"}, {"frequency_cm-1": 464, "symmetry": "B3u (∥ a)", "relative_intensity": 13, "raman_active": false, "kinetic_energy": "O 82%"}, {"frequency_cm-1": 469, "symmetry": "B2g", "relative_intensity": null, "raman_active": true, "kinetic_energy": "O 74%, Si 25%"}, {"frequency_cm-1": 475, "symmetry": "B1u (∥ c)", "relative_intensity": 30, "raman_active": false, "kinetic_energy": "O 82%, Si 17%"}, {"frequency_cm-1": 483, "symmetry": "Au", "relative_intensity": null, "raman_active": false, "kinetic_energy": "O 92%"}, {"frequency_cm-1": 488, "symmetry": "B2u (∥ b)", "relative_intensity": 1, "raman_active": false, "kinetic_energy": "O 74%, Si 23%"}, {"frequency_cm-1": 490, "symmetry": "B3u (∥ a)", "relative_intensity": 47, "raman_active": false, "kinetic_energy": "O 76%, Si 21%"}, {"frequency_cm-1": 490, "symmetry": "B1u (∥ c)", "relative_intensity": 0, "raman_active": false, "kinetic_energy": "O 91%"}, {"frequency_cm-1": 495, "symmetry": "B3g", "relative_intensity": null, "raman_active": true, "kinetic_energy": "O 87%"}, {"frequency_cm-1": 499, "symmetry": "B2g", "relative_intensity": null, "raman_active": true, "kinetic_energy": "O 84%"}, {"frequency_cm-1": 500, "symmetry": "B1g", "relative_intensity": null, "raman_active": true, "kinetic_energy": "O 74%, Si 24%"}, {"frequency_cm-1": 504, "symmetry": "B2u (∥ b)", "relative_intensity": 2, "raman_active": false, "kinetic_energy": "O 72%, Si 21%"}, {"frequency_cm-1": 507, "symmetry": "B1g", "relative_intensity": null, "raman_active": true, "kinetic_energy": "O 65%, Si 33%"}, {"frequency_cm-1": 508, "symmetry": "Ag", "relative_intensity": null, "raman_active": true, "kinetic_energy": "O 68%, Si 30%"}, {"frequency_cm-1": 510, "symmetry": "B2u (∥ b)", "relative_intensity": 0, "raman_active": false, "kinetic_energy": "O 71%, Si 27%"}, {"frequency_cm-1": 510, "symmetry": "B3g", "relative_intensity": null, "raman_active": true, "kinetic_energy": "O 95%"}, {"frequency_cm-1": 511, "symmetry": "B3u (∥ a)", "relative_intensity": 6, "raman_active": false, "kinetic_energy": "O 59%, Si 39%"}, {"frequency_cm-1": 514, "symmetry": "Au", "relative_intensity": null, "raman_active": false, "kinetic_energy": "O 96%"}, {"frequency_cm-1": 520, "symmetry": "Ag", "relative_intensity": null, "raman_active": true, "kinetic_energy": "O 62%, Si 34%"}, {"frequency_cm-1": 524, "symmetry": "B2g", "relative_intensity": null, "raman_active": true, "kinetic_energy": "O 94%"}, {"frequency_cm-1": 525, "symmetry": "B1u (∥ c)", "relative_intensity": 0, "raman_active": false, "kinetic_energy": "O 94%"}, {"frequency_cm-1": 525, "symmetry": "B1g", "relative_intensity": null, "raman_active": true, "kinetic_energy": "O 67%, Si 26%"}, {"frequency_cm-1": 526, "symmetry": "B1g", "relative_intensity": null, "raman_active": true, "kinetic_energy": "O 82%, Si 17%"}, {"frequency_cm-1": 531, "symmetry": "Ag", "relative_intensity": null, "raman_active": true, "kinetic_energy": "O 72%, Si 24%"}, {"frequency_cm-1": 538, "symmetry": "Au", "relative_intensity": null, "raman_active": false, "kinetic_energy": "O 79%, Si 20%"}, {"frequency_cm-1": 538, "symmetry": "B1u (∥ c)", "relative_intensity": 3, "raman_active": false, "kinetic_energy": "O 81%, Si 18%"}, {"frequency_cm-1": 541, "symmetry": "B2u (∥ b)", "relative_intensity": 0, "raman_active": false, "kinetic_energy": "O 76%, Si 21%"}, {"frequency_cm-1": 544, "symmetry": "B3g", "relative_intensity": null, "raman_active": true, "kinetic_energy": "O 73%, Si 22%"}, {"frequency_cm-1": 545, "symmetry": "B3u (∥ a)", "relative_intensity": 2, "raman_active": false, "kinetic_energy": "O 72%, Si 23%"}, {"frequency_cm-1": 548, "symmetry": "Au", "relative_intensity": null, "raman_active": false, "kinetic_energy": "O 76%, Si 20%"}, {"frequency_cm-1": 568, "symmetry": "B2g", "relative_intensity": null, "raman_active": true, "kinetic_energy": "O 79%, Si 18%"}, {"frequency_cm-1": 570, "symmetry": "B3g", "relative_intensity": null, "raman_active": true, "kinetic_energy": "O 81%, Si 17%"}, {"frequency_cm-1": 622, "symmetry": "B2u (∥ b)", "relative_intensity": 18, "raman_active": false, "kinetic_energy": "O 61%, Si 37%"}, {"frequency_cm-1": 631, "symmetry": "Ag", "relative_intensity": null, "raman_active": true, "kinetic_energy": "O 57%, Si 40%"}, {"frequency_cm-1": 633, "symmetry": "B1g", "relative_intensity": null, "raman_active": true, "kinetic_energy": "O 61%, Si 37%"}, {"frequency_cm-1": 638, "symmetry": "B3u (∥ a)", "relative_intensity": 1, "raman_active": false, "kinetic_energy": "O 67%, Si 32%"}, {"frequency_cm-1": 661, "symmetry": "Ag", "relative_intensity": null, "raman_active": true, "kinetic_energy": "O 68%, Si 31%"}, {"frequency_cm-1": 662, "symmetry": "B3u (∥ a)", "relative_intensity": 3, "raman_active": false, "kinetic_energy": "O 68%, Si 29%"}, {"frequency_cm-1": 662, "symmetry": "B2u (∥ b)", "relative_intensity": 0, "raman_active": false, "kinetic_energy": "O 75%, Si 24%"}, {"frequency_cm-1": 663, "symmetry": "B1g", "relative_intensity": null, "raman_active": true, "kinetic_energy": "O 75%, Si 24%"}, {"frequency_cm-1": 724, "symmetry": "Au", "relative_intensity": null, "raman_active": false, "kinetic_energy": "Si 83%, O 17%", "motion": "stretches Si–O"}, {"frequency_cm-1": 725, "symmetry": "B3g", "relative_intensity": null, "raman_active": true, "kinetic_energy": "Si 82%, O 17%", "motion": "stretches Si–O"}, {"frequency_cm-1": 731, "symmetry": "B1u (∥ c)", "relative_intensity": 2, "raman_active": false, "kinetic_energy": "Si 81%, O 19%", "motion": "stretches Si–O"}, {"frequency_cm-1": 735, "symmetry": "B2g", "relative_intensity": null, "raman_active": true, "kinetic_energy": "Si 81%, O 19%", "motion": "stretches Si–O"}, {"frequency_cm-1": 737, "symmetry": "Au", "relative_intensity": null, "raman_active": false, "kinetic_energy": "Si 77%, O 22%", "motion": "stretches Si–O"}, {"frequency_cm-1": 740, "symmetry": "B1u (∥ c)", "relative_intensity": 4, "raman_active": false, "kinetic_energy": "Si 78%, O 22%", "motion": "stretches Si–O"}, {"frequency_cm-1": 753, "symmetry": "B2g", "relative_intensity": null, "raman_active": true, "kinetic_energy": "Si 75%, O 25%", "motion": "stretches Si–O"}, {"frequency_cm-1": 753, "symmetry": "B3g", "relative_intensity": null, "raman_active": true, "kinetic_energy": "Si 75%, O 25%", "motion": "stretches Si–O"}, {"frequency_cm-1": 863, "symmetry": "B1u (∥ c)", "relative_intensity": 24, "raman_active": false, "kinetic_energy": "O 76%, Si 24%", "motion": "stretches Si–O"}, {"frequency_cm-1": 865, "symmetry": "Au", "relative_intensity": null, "raman_active": false, "kinetic_energy": "O 75%, Si 24%", "motion": "stretches Si–O"}, {"frequency_cm-1": 865, "symmetry": "B3g", "relative_intensity": null, "raman_active": true, "kinetic_energy": "O 78%, Si 22%", "motion": "stretches Si–O"}, {"frequency_cm-1": 870, "symmetry": "B2g", "relative_intensity": null, "raman_active": true, "kinetic_energy": "O 76%, Si 24%", "motion": "stretches Si–O"}, {"frequency_cm-1": 884, "symmetry": "B2g", "relative_intensity": null, "raman_active": true, "kinetic_energy": "O 80%, Si 20%", "motion": "stretches Si–O"}, {"frequency_cm-1": 885, "symmetry": "Au", "relative_intensity": null, "raman_active": false, "kinetic_energy": "O 80%, Si 20%", "motion": "stretches Si–O"}, {"frequency_cm-1": 887, "symmetry": "B1u (∥ c)", "relative_intensity": 4, "raman_active": false, "kinetic_energy": "O 80%, Si 20%", "motion": "stretches Si–O"}, {"frequency_cm-1": 892, "symmetry": "B2u (∥ b)", "relative_intensity": 0, "raman_active": false, "kinetic_energy": "O 77%, Si 23%", "motion": "stretches Si–O"}, {"frequency_cm-1": 892, "symmetry": "B3u (∥ a)", "relative_intensity": 43, "raman_active": false, "kinetic_energy": "O 77%, Si 23%", "motion": "stretches Si–O"}, {"frequency_cm-1": 893, "symmetry": "Ag", "relative_intensity": null, "raman_active": true, "kinetic_energy": "O 77%, Si 23%", "motion": "stretches Si–O"}, {"frequency_cm-1": 893, "symmetry": "B1g", "relative_intensity": null, "raman_active": true, "kinetic_energy": "O 77%, Si 23%", "motion": "stretches Si–O"}, {"frequency_cm-1": 894, "symmetry": "B3g", "relative_intensity": null, "raman_active": true, "kinetic_energy": "O 79%, Si 21%", "motion": "stretches Si–O"}, {"frequency_cm-1": 910, "symmetry": "Ag", "relative_intensity": null, "raman_active": true, "kinetic_energy": "O 71%, Si 28%", "motion": "stretches Si–O"}, {"frequency_cm-1": 912, "symmetry": "B2u (∥ b)", "relative_intensity": 100, "raman_active": false, "kinetic_energy": "O 66%, Si 34%", "motion": "stretches Si–O"}, {"frequency_cm-1": 926, "symmetry": "B1g", "relative_intensity": null, "raman_active": true, "kinetic_energy": "O 70%, Si 30%", "motion": "stretches Si–O"}, {"frequency_cm-1": 932, "symmetry": "B1u (∥ c)", "relative_intensity": 9, "raman_active": false, "kinetic_energy": "O 92%", "motion": "stretches Si–O"}, {"frequency_cm-1": 932, "symmetry": "Au", "relative_intensity": null, "raman_active": false, "kinetic_energy": "O 92%", "motion": "stretches Si–O"}, {"frequency_cm-1": 944, "symmetry": "B3u (∥ a)", "relative_intensity": 23, "raman_active": false, "kinetic_energy": "O 68%, Si 32%", "motion": "stretches Si–O"}, {"frequency_cm-1": 945, "symmetry": "Ag", "relative_intensity": null, "raman_active": true, "kinetic_energy": "O 73%, Si 27%", "motion": "stretches Si–O"}, {"frequency_cm-1": 945, "symmetry": "B2g", "relative_intensity": null, "raman_active": true, "kinetic_energy": "O 88%", "motion": "stretches Si–O"}, {"frequency_cm-1": 946, "symmetry": "B3u (∥ a)", "relative_intensity": 11, "raman_active": false, "kinetic_energy": "O 76%, Si 24%", "motion": "stretches Si–O"}, {"frequency_cm-1": 946, "symmetry": "B3g", "relative_intensity": null, "raman_active": true, "kinetic_energy": "O 88%", "motion": "stretches Si–O"}, {"frequency_cm-1": 952, "symmetry": "B2u (∥ b)", "relative_intensity": 2, "raman_active": false, "kinetic_energy": "O 77%, Si 23%", "motion": "stretches Si–O"}, {"frequency_cm-1": 955, "symmetry": "B1g", "relative_intensity": null, "raman_active": true, "kinetic_energy": "O 76%, Si 24%", "motion": "stretches Si–O"}, {"frequency_cm-1": 971, "symmetry": "B1u (∥ c)", "relative_intensity": 0, "raman_active": false, "kinetic_energy": "O 59%, Si 41%", "motion": "stretches Si–O"}, {"frequency_cm-1": 973, "symmetry": "B3u (∥ a)", "relative_intensity": 5, "raman_active": false, "kinetic_energy": "O 65%, Si 34%", "motion": "stretches Si–O"}, {"frequency_cm-1": 973, "symmetry": "Ag", "relative_intensity": null, "raman_active": true, "kinetic_energy": "O 61%, Si 39%", "motion": "stretches Si–O"}, {"frequency_cm-1": 978, "symmetry": "B2g", "relative_intensity": null, "raman_active": true, "kinetic_energy": "O 59%, Si 41%", "motion": "stretches Si–O"}, {"frequency_cm-1": 980, "symmetry": "B2u (∥ b)", "relative_intensity": 16, "raman_active": false, "kinetic_energy": "O 65%, Si 34%", "motion": "stretches Si–O"}, {"frequency_cm-1": 987, "symmetry": "Au", "relative_intensity": null, "raman_active": false, "kinetic_energy": "O 59%, Si 41%", "motion": "stretches Si–O"}, {"frequency_cm-1": 987, "symmetry": "B1g", "relative_intensity": null, "raman_active": true, "kinetic_energy": "O 63%, Si 37%", "motion": "stretches Si–O"}, {"frequency_cm-1": 989, "symmetry": "B3g", "relative_intensity": null, "raman_active": true, "kinetic_energy": "O 59%, Si 41%", "motion": "stretches Si–O"}, {"frequency_cm-1": 991, "symmetry": "Ag", "relative_intensity": null, "raman_active": true, "kinetic_energy": "O 66%, Si 34%", "motion": "stretches Si–O"}, {"frequency_cm-1": 993, "symmetry": "B1g", "relative_intensity": null, "raman_active": true, "kinetic_energy": "O 68%, Si 32%", "motion": "stretches Si–O"}, {"frequency_cm-1": 998, "symmetry": "B3g", "relative_intensity": null, "raman_active": true, "kinetic_energy": "O 63%, Si 37%", "motion": "stretches Si–O"}, {"frequency_cm-1": 1005, "symmetry": "Au", "relative_intensity": null, "raman_active": false, "kinetic_energy": "O 67%, Si 33%", "motion": "stretches Si–O"}, {"frequency_cm-1": 1006, "symmetry": "B3u (∥ a)", "relative_intensity": 10, "raman_active": false, "kinetic_energy": "O 66%, Si 34%", "motion": "stretches Si–O"}, {"frequency_cm-1": 1006, "symmetry": "Ag", "relative_intensity": null, "raman_active": true, "kinetic_energy": "O 66%, Si 33%", "motion": "stretches Si–O"}, {"frequency_cm-1": 1008, "symmetry": "B2u (∥ b)", "relative_intensity": 25, "raman_active": false, "kinetic_energy": "O 64%, Si 36%", "motion": "stretches Si–O"}, {"frequency_cm-1": 1019, "symmetry": "B2g", "relative_intensity": null, "raman_active": true, "kinetic_energy": "O 59%, Si 41%", "motion": "stretches Si–O"}, {"frequency_cm-1": 1026, "symmetry": "B1u (∥ c)", "relative_intensity": 36, "raman_active": false, "kinetic_energy": "O 62%, Si 38%", "motion": "stretches Si–O"}, {"frequency_cm-1": 1034, "symmetry": "B2g", "relative_intensity": null, "raman_active": true, "kinetic_energy": "O 87%", "motion": "stretches Si–O"}, {"frequency_cm-1": 1034, "symmetry": "B1u (∥ c)", "relative_intensity": 33, "raman_active": false, "kinetic_energy": "O 85%", "motion": "stretches Si–O"}, {"frequency_cm-1": 1058, "symmetry": "B3g", "relative_intensity": null, "raman_active": true, "kinetic_energy": "O 78%, Si 22%", "motion": "stretches Si–O"}, {"frequency_cm-1": 1059, "symmetry": "Au", "relative_intensity": null, "raman_active": false, "kinetic_energy": "O 77%, Si 23%", "motion": "stretches Si–O"}, {"frequency_cm-1": 1095, "symmetry": "B3u (∥ a)", "relative_intensity": 3, "raman_active": false, "kinetic_energy": "O 56%, Si 44%", "motion": "stretches Si–O"}, {"frequency_cm-1": 1108, "symmetry": "B1g", "relative_intensity": null, "raman_active": true, "kinetic_energy": "O 55%, Si 45%", "motion": "stretches Si–O"}, {"frequency_cm-1": 1110, "symmetry": "B2u (∥ b)", "relative_intensity": 0, "raman_active": false, "kinetic_energy": "O 57%, Si 43%", "motion": "stretches Si–O"}]}, "ground_state": {"method": "r²SCAN+U", "program": "dft", "energy_above_hull_meV_per_atom": 6, "magnetic_order": "antiferromagnetic"}, "notes_on_the_results": {"notes": ["The Born charges, as means over directions and each element's atoms, are 2.23 for Co, 3.39 for Si and −1.88 for O. A line's dipole needn't follow from the mean Born charges, since their principal values run from −2.84 to −1.19 for O."]}, "run_times": {"this_property": ["r²SCAN+U finite-difference Γ-point phonons with their ground state (80 atoms, 12 k-points, spin-polarised): 86 min on 16 vCPUs (AMD EPYC).", "r²SCAN+U single point with Berry-phase polarisation, 61 runs (80 atoms, 30 k-points, spin-polarised): 1.7 to 7.1 min each on 16 vCPUs, summing to 2.9 h.", "HSE06 single point (80 atoms, 6 k-points, spin-polarised): 3.9 h on 16 vCPUs (AMD EPYC).", "HSE06 DFPT permittivity and Born charges with their ground state (80 atoms, 6 k-points, further k-points of its own for the field's response, spin-polarised): 34 min on 32 vCPUs (Intel Xeon).", "Together these used 149 vCPU-hours."]}}